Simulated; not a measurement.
{"formula": "SrFeF5", "space_group": "P2_1/c", "property": "relaxed structure and formation energy", "method": {"name": "r²SCAN+U (U = 2.5 eV on Fe)", "program": "dft", "known_error": "On oxides and halides with a U in our tests, it missed measured formation enthalpies by 0.03 eV per atom and volumes by 1% on average. Its competing phases and elements may have used any of our builds. Put on one zero, their energies agreed within 0.13 meV per atom in nine of ten, but about one magnetic run in fifty ended in another state."}, "notes": ["A learned potential took the relaxation's first steps, and DFT finished it. No distortion of lower symmetry was looked for, except any that an order of spins or orbitals brings, so the crystal may be unstable against one.", "The hull is built from a list of measured and predicted phases of these elements, in the same method. Most of those were relaxed by a learned potential and then loosely by DFT, which in a few left the potential's cell as it was.", "The energies of the metals with a U, and of O₂, F₂ and Cl₂, each have a shift that is fitted to measured formation enthalpies.", "In our tests on fluorides of Cr and Co, the method favoured the metal's higher valence by about 0.2 eV per metal atom, which bears on the energy above the hull.", "A label such as Sr1 counts that element's sites, in the structure's order.", "The formation energy is relative to fcc Sr (ferromagnetic in r²SCAN, unlike the real metal; the moments lower that metal by about 8 meV per Sr atom), Fe's fitted energy and F₂'s fitted energy.", "In our tests on five chlorides and bromides, the gap in r²SCAN with a U was up to 1.5 eV too narrow. We have tested no fluoride, whose gap may be several eV too narrow.", "r²SCAN+U can choose the wrong magnetic order, or give one to a crystal that really has none."], "values": {"formation_energy_eV_per_atom": -3.349, "energy_above_hull_meV_per_atom": 0, "band_gap_eV": 3.95, "gap_is_direct": true, "least_direct_gap_eV": 3.95, "density_g_per_cm3": 4.22, "volume_Å3_per_atom": 13.39, "magnetic_order": "antiferromagnetic", "kind_of_order_is_decided_in_this_method": true, "net_moment_μB_per_formula_unit": 0.0, "dimensions_of_bonding": 3, "is_polar": false, "nearest_neighbours_Å": {"Fe–F": 1.89, "Sr–F": 2.45}, "neighbours": {"Sr1": "9 F at 2.45 to 2.87 Å [1 more F at 3.18 Å]", "Sr2": "10 F at 2.49 to 3.04 Å [1 more F at 3.59 Å]", "Fe1 and Fe2": "6 F at 1.89 to 2.01 Å [FeF₆ octahedron, angles 79 to 111°]", "F1, F4, F5, F6, F8 and F9": "1 Fe at 1.89 to 1.94 Å and 2 Sr at 2.45 to 2.76 Å", "F2": "1 Fe at 1.95 Å and 3 Sr (1 at 2.58, 1 at 2.69 and 1 at 3.04 Å)", "F3": "1 Fe at 1.92 Å and 3 Sr (1 at 2.52, 1 at 2.87 and 1 at 2.93 Å)", "F7": "2 Fe at 1.95 and 2.00 Å (136° apart)", "F10": "2 Fe at 1.96 and 2.01 Å (156° apart) and 1 Sr at 2.80 Å"}, "shortest_distances_of_other_pairs_Å": {"Sr–Fe": 3.51, "Fe–Fe": 3.66}, "lowest_mixture_of_other_formulas": [{"formula": "Sr2FeF7", "space_group": "P2_1/c", "share_of_atoms": 0.714, "formation_energy_eV_per_atom": -3.611, "structure_is_by_analogy": true}, {"formula": "FeF3", "space_group": "R-3c", "share_of_atoms": 0.286, "formation_energy_eV_per_atom": -2.638, "structure_is_from": "the Materials Project"}], "energy_above_that_mixture_meV_per_atom": -16}, "measured": ["Measured at an unlisted temperature: a = 7.062 Å, b = 7.289 Å, c = 14.704 Å and β = 95.40° (Journal of Solid State Chemistry 8, 206, 1973; COD 1525539). The relaxed volume is 0.5% smaller. In the measured cell, the relaxed fractional coordinates put every atom within 0.06 Å of its measured place.", "Measured: volume 13.46 Å³/atom (diffraction)."], "structure": {"cell": {"a": 7.048, "b": 7.271, "c": 14.697, "beta": 95.29}, "sites": [["Sr", "4e", 0.0003, 0.1526, 0.1381], ["Sr", "4e", 0.3095, 0.1555, 0.4134], ["Fe", "4e", 0.1893, 0.6829, 0.1247], ["Fe", "4e", 0.4933, 0.6186, 0.3384], ["F", "4e", 0.0036, 0.0117, 0.6081], ["F", "4e", 0.0288, 0.6912, 0.7062], ["F", "4e", 0.0412, 0.6755, 0.5338], ["F", "4e", 0.304, 0.0029, 0.9048], ["F", "4e", 0.3133, 0.1614, 0.2432], ["F", "4e", 0.3167, 0.197, 0.0685], ["F", "4e", 0.3167, 0.5526, 0.2291], ["F", "4e", 0.3428, 0.6687, 0.8499], ["F", "4e", 0.3493, 0.5782, 0.0405], ["F", "4e", 0.3927, 0.6348, 0.6464]], "relaxed_in": "r²SCAN+U (U = 2.5 eV on Fe)", "before_relaxation": {"source": "a measured one from the Crystallography Open Database", "space_group": "P2_1/c", "cell": {"a": 7.062, "b": 7.289, "c": 14.704, "beta": 95.4}, "sites": [["Sr", "4e", 0.0015, 0.1529, 0.1374], ["Sr", "4e", 0.3104, 0.1536, 0.4127], ["Fe", "4e", 0.1893, 0.6832, 0.125], ["Fe", "4e", 0.4938, 0.6185, 0.3386], ["F", "4e", 0.0065, 0.0122, 0.6089], ["F", "4e", 0.032, 0.6933, 0.7064], ["F", "4e", 0.0441, 0.6794, 0.5343], ["F", "4e", 0.3023, 0.0049, 0.9014], ["F", "4e", 0.3145, 0.1658, 0.2414], ["F", "4e", 0.319, 0.1978, 0.0678], ["F", "4e", 0.3203, 0.5565, 0.2285], ["F", "4e", 0.3452, 0.6699, 0.8497], ["F", "4e", 0.3469, 0.5802, 0.0406], ["F", "4e", 0.3887, 0.6307, 0.646]]}}, "notes_on_the_results": {"notes": ["Through its 9 F, Sr1 shares a face with 1 Sr, edges with 4 Sr and 3 Fe, and corners with 2 Sr and 3 Fe. Through its 10 F, Sr2 shares faces with 1 Sr and 1 Fe, edges with 4 Sr and 2 Fe, and corners with 4 Fe. Through its 6 F, Fe1 shares a face with 1 Sr, edges with 2 Sr, and corners with 4 Sr and 2 Fe (Fe–F–Fe 136 to 156°). Through its 6 F, Fe2 shares edges with 3 Sr, and corners with 3 Sr and 2 Fe (Fe–F–Fe 136 to 156°).", "Another structure of this formula, in space group P2_1/c too but with its atoms arranged differently, lies 30 meV per atom above the crystal.", "The relaxed crystal is itself among the listed phases, one from the Materials Project, and the Materials Project or the COD lists a sample in its space group.", "Occupations of the d shells' natural orbitals, out of 1 for each spin, with U = 2.5 eV on Fe: Fe1, majority 0.99 × 5 and minority 0.21, 0.20, 0.08 × 3; Fe2, majority 0.99 × 5 and minority 0.20 × 2, 0.09, 0.08 × 2.", "The band gap is direct, at Γ. The valence bands are as high at the zone-boundary point k = (0.5, 0, 0), to within 0.01 eV. The conduction bands are as low at the zone-boundary point k = (0, 0, 0.5), to within 0.01 eV. Here k is in the reciprocal axes of the conventional cell."]}, "run_times": {"relaxation_and_ground_state": ["The learned potential PET-OMat, first guess at the structure, which DFT may not use (56 atoms): 16 s on 4 vCPUs (AMD EPYC).", "r²SCAN+U single point, 60 runs: from 17 s (56 atoms, 18 k-points, light settings) to 1.9 min (56 atoms, 60 k-points, spin-polarised) on 16 vCPUs, summing to 41 min.", "r²SCAN+U relaxation, 3 runs (56 atoms, 18 k-points, spin-polarised): from 49 s (6 steps) to 75 s (5 steps) on 16 vCPUs (AMD EPYC), summing to 3.0 min.", "r²SCAN+U single point with band energies, 2 runs (56 atoms, 60 k-points, spin-polarised): 3.2 min (bands at 27 k-points) and 6.2 min (bands at 60 k-points) on 16 vCPUs.", "Together these used 14 vCPU-hours."]}}